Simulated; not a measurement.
{"formula": "Ag5GaAl6", "space_group": "C2/m", "property": "Bader charges", "method": {"name": "r²SCAN, with Bader's analysis of the density", "program": "our DFT code", "known_error": "In our tests on over 100 crystals, our DFT code's and VASP's mean charges of an element differed by 0.01 e in the median, and by about 0.3 e at most, in perchlorates, where our DFT code's match a calculation with all the electrons."}, "notes": ["Sites are numbered by element in the order of the structure's list, and are given only where an element's atoms differ by 0.05 e or more.", "A Bader charge is not an oxidation state: in a salt it's usually smaller, and in an alloy it also counts how the atoms share the space.", "Our own script averages the atoms' charges, and gives any maximum of the density on a bond between two like atoms of a non-metal or metalloid to those atoms.", "Electrons between the atoms, as in an electride, count as an atom's unless the density has a maximum there."], "structure": {"cell": {"a": 5.137, "b": 8.825, "c": 8.923, "beta": 101.29}, "sites": [["Ag", "2a", 0, 0, 0], ["Ag", "4g", 0, 0.3332, 0], ["Ag", "4h", 0, 0.1668, 0.5], ["Ga", "2d", 0, 0.5, 0.5], ["Al", "4i", 0.2459, 0, 0.7503], ["Al", "8j", 0.2487, 0.1678, 0.2497]], "relaxed_in": "r²SCAN", "starting_structure": "a calculated one from the Alexandria database"}, "values": {"mean_charges_e": {"Ag": -0.84, "Ga": -0.58, "Al": 0.79}, "charges_of_unlike_sites_e": {"Ag1": -0.82, "Ag2": -0.8, "Ag3": -0.88}, "mean_basin_volumes_Å3": {"Ag": 20.5, "Ga": 19.3, "Al": 12.8}}, "ground_state": {"method": "r²SCAN", "program": "our DFT code", "energy_above_hull_meV_per_atom": 42, "magnetic_order": "none"}, "run_times": {"this_property": ["Our DFT code, r²SCAN single point with Bader charges (12 atoms, 480 k-points): 19 s on 16 vCPUs (AMD EPYC)."]}}